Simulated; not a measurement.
{"formula": "BaMg2Bi2", "space_group": "P-3m1", "property": "doping limits", "method": {"name": "r²SCAN+rVV10 supercells of the charged native defects, at one k-point, corrected for their size, and set against HSE06's band edges", "program": "VASP 6.6.1, with our DFT code for the band edges and the permittivity, and pydefect 0.10.1 for the correction", "known_error": "Where two crystals' limits differed by 0.75 eV or more, the one with the lower value had reached the higher measured carrier density in 26 of 26 p-type pairs, mostly against three oxides, and 36 of 47 n-type ones, and in wide gaps the limits can be too hopeful by 0.7 eV or more."}, "notes": ["The limits are from vacancies of Ba, Mg and Bi; interstitial Ba, Mg and Bi; the antisites Bi on Ba, Bi on Mg, Ba on Bi and Mg on Bi. Net charges are in brackets, with any spin. With its electrons paired, each is taken at its usual charges, or, if it has none, at growing charges of both signs, up to one that is too great for it, and beyond 4 only as far as its ions' full charges lead. Unpaired electrons are tried where one of those states has a level for them. A listed state needn't be the defect's stable one anywhere in the gap, and at a high charge may include carriers that the host traps beside it. The supercell has 50 atoms, and its images lie 11.8 Å apart. There, at one mean-value k-point, away from Γ, VASP relaxed 93 defect structures with PBEsol, and then, with r²SCAN+rVV10, each defect's best at each charge that it held. A relaxation stops, often at its first step in the second functional, once it is predicted to gain under 4 meV more in the first or 8 meV in the second, and that gain is counted. One that runs out of steps may have up to 50 meV left. The size correction (after Kumagai and Oba) uses a static permittivity of 15.5 to 17.2 by axis.", "A limit is the Fermi level at which the first of these native defects costs nothing, and says nothing of whether a dopant dissolves or is shallow.", "The remaining notes are on the crystal's structure and ground state.", "The ground state's two gaps alone don't show whether spin–orbit coupling has inverted the bands.", "Without spin–orbit coupling, the gap in r²SCAN+rVV10 of a compound of Pb, Bi or Po can be far wider than the real one, as it is in PbTe and Bi₂Te₃.", "With spin–orbit coupling a gap in r²SCAN+rVV10 is usually too narrow, unless the bands are inverted, so it needn't be nearer the real one than the gap without."], "values": {"host_band_gap_eV": 1.12, "p_type_limit_above_valence_band_eV": -0.15, "n_type_limit_below_conduction_band_eV": -0.37, "growth_for_these_limits": "the best for each doping"}, "structure": {"cell": {"a": 4.864, "c": 8.247}, "sites": [["Ba", "1a", 0, 0, 0], ["Mg", "2d", "1/3", "2/3", 0.3778], ["Bi", "2d", "1/3", "2/3", 0.7357]], "relaxed_in": "r²SCAN+rVV10", "starting_structure": "a measured one from the Crystallography Open Database"}, "ground_state": {"method": "r²SCAN+rVV10", "program": "our DFT code", "energy_above_hull_meV_per_atom": 0, "magnetic_order": "none"}, "notes_on_the_results": {"notes": ["Aligned by the mean electrostatic potential, HSE06's valence-band top lies 0.15 eV below r²SCAN+rVV10's, and its conduction-band bottom level with r²SCAN+rVV10's, whose gap is 0.97 eV with the supercell's settings. These values leave out spin–orbit coupling, which narrows the ground state's gap by 0.59 eV. The chemical potentials are bounded by the crystal's competing phases, calculated in our DFT code with r²SCAN+rVV10 at 0 K. Any lower form of its own formula is ignored.", "p-type limit: −0.15 eV, counted from the valence-band top into the gap, and so inside the band. Only with the Fermi level there would interstitial Mg (2+) cost nothing. By HSE06's edges that is too near the edge to tell whether p-type doping is hindered. This is in the growth that favours p-type doping most, with chemical potentials, counted from the elements at 0 K, of −2.59 eV for Ba, −0.69 eV for Mg and 0.00 eV for Bi, in equilibrium with elemental Bi and solid BaMgBi₂ from our own calculations. The limit depends on how stable solid BaMgBi₂ really is, for which only a predicted structure was used.", "In that growth, with the Fermi level at the valence-band top, the formation energies, in the order in which the donors would pin it, are 0.31 eV for interstitial Mg (2+), 1.04 eV for interstitial Bi (3+), 0.47 eV for Bi on Mg (+), 1.18 eV for interstitial Bi (2+, spin 1/2), 0.86 eV for Bi on Ba (+), 3.73 eV for Mg on Bi (4+, spin 1/2), 4.69 eV for Mg on Bi (5+), 1.94 eV for interstitial Ba (2+), 1.01 eV for interstitial Mg (+, spin 1/2), 3.11 eV for the Bi vacancy (3+), 5.39 eV for Ba on Bi (5+), 4.46 eV for Ba on Bi (4+, spin 1/2), 2.49 eV for the Bi vacancy (2+, spin 1/2), 3.87 eV for Mg on Bi (3+), 1.54 eV for interstitial Bi (+), 3.71 eV for Mg on Bi (2+, spin 1/2), 6.05 eV for Ba on Bi (3+), 2.47 eV for the Bi vacancy (+), 6.24 eV for Ba on Bi (2+, spin 1/2), 3.91 eV for Mg on Bi (+, spin 1) and 6.68 eV for Ba on Bi (+, spin 1). Where a defect costs more at a greater charge, by these energies it never takes that charge with the Fermi level in the gap. For a lower form of Ba on Bi (+, spin 1) and a lower form of Ba on Bi (3+) there is only a rough estimate from PBEsol, by which each would pin the Fermi level later. Interstitial Mg (2+) has 6 Mg at 3.17 Å, 6 Bi at 3.29 to 3.33 Å and 2 Ba at 4.17 Å.", "n-type limit: −0.37 eV, counted from the conduction-band bottom into the gap, and so inside the band. Only with the Fermi level there would the Ba vacancy (2−) and the Mg vacancy (2−) cost nothing. This is in the growth that favours n-type doping most, with chemical potentials, counted from the elements at 0 K, of −1.74 eV for Ba, 0.00 eV for Mg and −1.11 eV for Bi, in equilibrium with elemental Mg.", "In that growth, with the Fermi level at the conduction-band bottom, the formation energies, in the order in which the acceptors would pin it, are 0.75 eV for the Ba vacancy (2−), 0.75 eV for the Mg vacancy (2−), 2.84 eV for Mg on Bi (3−), 3.10 eV for Bi on Ba (3−), 3.55 eV for the Bi vacancy (3−), 3.60 eV for interstitial Bi (3−), 2.44 eV for Mg on Bi (2−, spin 1/2), 2.78 eV for the Bi vacancy (2−, spin 1/2), 2.96 eV for Bi on Ba (2−, spin 1/2), 3.28 eV for interstitial Bi (2−, spin 1/2), 6.40 eV for Ba on Bi (3−), 2.35 eV for Mg on Bi (−, spin 1), 2.44 eV for the Bi vacancy (−, spin 1), 2.91 eV for Bi on Ba (−), 5.85 eV for Ba on Bi (2−, spin 1/2), 3.20 eV for interstitial Bi (−, spin 1) and 5.50 eV for Ba on Bi (−). Where a defect costs more at a greater charge, by these energies it never takes that charge with the Fermi level in the gap. Around the Ba vacancy (2−), its 6 nearest Bi (at first 3.56 Å away) move about 0.05 Å inwards, and its 6 nearest Mg (at first 4.19 Å away) move about 0.05 Å inwards.", "Bi on Ba (3+), Bi on Ba (2+), Bi on Mg (3+) and Bi on Mg (2+) are left out, since each doesn't hold that charge here, and takes electrons from the valence band or from distant atoms. Bi on Ba (5−) and Bi on Ba (4−) are left out, since each doesn't hold that charge here, and gives electrons to the conduction band or to distant atoms. Whether a defect holds a charge was tested only in PBEsol or r²SCAN, so a state that is left out might be held with the Fermi level between r²SCAN's band edge and HSE06's. The p-type limit lies beyond r²SCAN's own band edge, so such a state could pin the Fermi level sooner. A hole or an electron in a wide orbital that is made of a band's own states is taken to move with that band's edge from r²SCAN to HSE06. The formation energies above include that change, which is 0.29 eV for the Bi vacancy (3+), 0.29 eV for Ba on Bi (5+), 0.29 eV for Mg on Bi (5+), 0.15 eV for Mg on Bi (4+, spin 1/2), 0.01 eV for the Bi vacancy (3−), 0.01 eV for the Bi vacancy (2−, spin 1/2) and 0.01 eV for Ba on Bi (3−)."]}, "run_times": {"this_property": ["Our DFT code, r²SCAN single point, 2 runs (5 atoms): 4 s (75 k-points) and 6 s (288 k-points) on 4 vCPUs (AMD EPYC).", "Our DFT code, r²SCAN single point with band energies, 4 runs (5 atoms): from 5 s (75 k-points, bands at 12 k-points) to 8 s (75 k-points, bands at 68 k-points) on 4 vCPUs (AMD EPYC), summing to 26 s.", "Our DFT code, HSE06 single point with band energies (5 atoms, 144 k-points, bands at 2 k-points): 38 s on 16 vCPUs (AMD EPYC).", "Our DFT code, r²SCAN DFPT Γ-point phonons, permittivity and Born charges with their ground state (5 atoms, 196 k-points, 847-point k-mesh for the density and further k-points of its own for the field's response): 57 s on 16 vCPUs (AMD EPYC).", "pydefect, finite-size charge corrections, 139 runs: 2 to 3 s each on 4 vCPUs, summing to 4.7 min.", "Its runs, timed or not, include those on the perfect crystal, and any on an element, but not those behind its hull of competing phases."]}}